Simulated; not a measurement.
{"formula": "Cu2ZnO4", "space_group": "Fd-3m", "property": "band gap and magnetic moments under pressure", "method": {"name": "r²SCAN, from cells of slightly less and more volume with the shape and atoms relaxed, at 0 K", "program": "dft", "known_error": "In our tests of r²SCAN on nine mostly stiff crystals without moments, the gap's dE/d ln V was on average 1.0 eV from the measured one and its dE/dP 7 meV per GPa, though a soft crystal's error per GPa can be many times that, and those tests say nothing of a magnet's slopes."}, "notes": ["The remaining notes are on the crystal's structure and ground state.", "A non-collinear magnetic order, of which none was calculated, may be lower.", "r²SCAN can choose the wrong magnetic order, or give one to a crystal that really has none."], "caution": "Some of these results are doubtful; see the notes after them.", "structure": {"origin_choice": 2, "cell": {"a": 8.268}, "sites": [["Cu", "16c", 0, 0, 0], ["Zn", "8b", 0.375, 0.375, 0.375], ["O", "32e", 0.239, 0.239, 0.239]], "relaxed_in": "r²SCAN", "starting_structure": "a calculated one from the Materials Project"}, "values": {"gap_slope_with_pressure_meV_per_GPa": 0.0, "gap_slope_with_log_volume_eV": 0.01, "least_direct_gap_slope_with_log_volume_eV": -2.14, "log_moment_slope_with_log_volume": 0.06, "hydrostatic_bulk_modulus_GPa": 185}, "ground_state": {"method": "r²SCAN", "program": "dft", "energy_above_hull_meV_per_atom": 0, "band_gap_eV": 0.34, "magnetic_order": "ferromagnetic"}, "notes_on_the_results": {"notes": ["With 1% less and more volume (steps of 0.01 in ln V), and the shape and atoms relaxed, in the same magnetic order, the pressure changes by +1.90 and −1.81 GPa, which is a bulk modulus of 185 GPa.", "The r²SCAN gap changes by 0 meV when squeezed and by 0 meV when stretched, so dE/d ln V is 0.01 eV and dE/dP is 0.0 meV per GPa.", "The least direct gap changes by +22 meV when squeezed and by −21 meV when stretched, so its dE/d ln V is −2.14 eV and its dE/dP is 11.5 meV per GPa.", "The integral of the spin density's size, which is 0.60 μB per atom, changes by −0.06% when squeezed and by +0.06% when stretched, so d ln m/d ln V is 0.06. The net moment doesn't change.", "A slope of under 1 eV in the volume is within the method's error, so even its sign is unsure.", "The remaining notes are on the crystal's structure and ground state.", "Without a U, the gap in r²SCAN of a compound with moments on an open d shell can be several times too narrow."]}, "run_times": {"this_property": ["r²SCAN relaxation in a fixed cell, 3 runs (14 atoms, 7×7×7 k-mesh, spin-polarised): from 10 s (1 step) to 29 s (3 steps) on 16 vCPUs, summing to 57 s.", "r²SCAN single point with band energies, 3 runs (14 atoms, 7×7×7 k-mesh, bands at 25 k-points, spin-polarised): 23 to 25 s each on 4 vCPUs (AMD EPYC), summing to 72 s.", "Together these used 20 vCPU-minutes."]}}